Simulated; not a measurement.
{"formula": "Ca3Cu2Ga7", "space_group": "R-3m", "property": "optical response and colour of a metal", "method": {"name": "r²SCAN", "program": "dft", "known_error": "In our tests on 21 metals, its reflectance near 633 nm missed the measured one by 4 percentage points in the median, but by 19 to 28 in copper, TiN and AuAl₂, and in an earlier test by 38 in VN."}, "notes": ["The spectrum is that of independent particles, without local fields or spin–orbit coupling. The free electrons' damping isn't calculated, but taken as 0.1 eV. The transitions between bands are smeared by 0.1 eV, and their lifetimes, which would smooth peaks and dips, are left out.", "A reflectance is a flat surface's at normal incidence, and the colour is that of its mirror reflection in daylight. They and ε are means over polarisations. The film is free-standing and has that mean ε, and the sunlight is AM1.5G. The sphere is far smaller than the wavelength, and a value for a range is a mean over photon energy.", "The lowest plasmon is taken as the first energy at which ε₁ rises through zero with an ε₂ under 2, or under 5 if that zero is sharp. The strongest peak of energy loss can lie far higher. Over 8 eV ε₁ often grazes zero, so the plasmon can be many eV wide, and another zero could have counted. Its energy hasn't been tested against measurement."], "values": {"unscreened_plasma_energy_of_free_electrons_eV": 5.52, "least_unscreened_plasma_energy_over_polarisations_eV": 4.33, "polarisation_of_plasmon_and_onset": "across c", "lowest_plasmon_eV": 13.26, "interband_onset_eV": null, "reflectance_percent": {"450 nm": 59, "550 nm": 60, "633 nm": 66, "650 nm": 66}, "permittivity_at_633_nm": {"ε1": -11, "ε2": 20}, "interband_ε2": {"0.5 eV": 88, "0.75 eV": 49, "1 eV": 38, "1.25 eV": 36, "1.5 eV": 26, "2 eV": 19, "3 eV": 13, "5 eV": 6.0}, "plasmonic_quality_−ε1/ε2_at_633_nm": 0.57, "colour_CIELAB": {"L*": 83, "a*": 2, "b*": 2, "C*": 3}, "sunlight_absorbed_by_an_opaque_piece_percent": 31, "daylight_through_a_10_nm_film_percent": 24, "width_of_hyperbolic_range_eV": 0.0, "absorption_of_a_small_sphere_in_water_um2_per_um3": {"400 to 700 nm": 16, "700 to 1350 nm": 3.9}, "mean_interband_ε2_from_800_to_2500_nm": 44}, "structure": {"cell": {"a": 5.491, "c": 25.404}, "sites": [["Ca", "3a", 0, 0, 0], ["Ca", "6c", 0, 0, 0.1427], ["Cu", "6c", 0, 0, 0.3365], ["Ga", "3b", 0, 0, 0.5], ["Ga", "18h", 0.1626, 0.8374, 0.2553]], "relaxed_in": "r²SCAN", "starting_structure": "a calculated one from the Alexandria database"}, "ground_state": {"method": "r²SCAN", "program": "dft", "energy_above_hull_meV_per_atom": 65, "magnetic_order": "none"}, "notes_on_the_results": {"notes": ["The free electrons' plasma energy is 5.52 eV (6.0 across c and 4.3 along c). The plasmon is given for light polarised across c, where the crystal conducts best. With the transitions between bands, the lowest plasmon lies at 13.26 eV, where that polarisation's ε₁ rises through zero and ε₂, with the free electrons' part, is 0.30.", "For light polarised across c, the ε₂ of the transitions between bands is already over 1 at 0.3 eV, the lowest energy that is looked at, so no onset is given. A clear window, in which it stays under 1 just above the plasmon, is looked for only where the plasmon lies under 5 eV.", "At 633 nm, depending on the polarisation, it reflects 64% across c and 70% along c, a contrast of 7 points by the unrounded values.", "The absorption of a small sphere of it in water has no strong, clear peak between 0.5 and 5 eV, but rises to 86 μm² per μm³ by 5 eV. The sphere's plasmon needs ε₁ near −3.5 and a small ε₂."]}, "run_times": {"this_property": ["r²SCAN single point with independent-particle optics (12 atoms, 256 k-points, 162 bands, k·p interpolation between the k-points): 91 s on 4 vCPUs (AMD EPYC)."]}}